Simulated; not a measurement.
{"property": "formation energy and charge levels of a defect in a 2D semiconductor or insulator", "host": "monolayer WTe₂ (2H)", "formula": "WTe2", "defect": "an adatom of Hf", "symbol": "Hf_ad", "series": ["Adatoms on monolayer WTe₂, with what is put in changing", "Monolayers with Hf as an adatom, with the host changing"], "method": "Plane-wave PAW DFT in our DFT code, on a free-standing monolayer that repeats only in its plane, with no symmetry and no vibrations. r²SCAN+rVV10 made 118 rough relaxations in a cell of 36 sites at one k-point, from different sites, remade bonds, random moves and net spins, and from the lowest neutral shapes among 120 relaxations in a learned potential. The search had no starts from the learned potential PET-MAD. In 3,051 other cases its starts gave a neutral form over 0.1 eV (4% of a typical gap) below the other first starts' in 1.0%, and such a form of another defect in 2.4%. That test covered only neutral states. r²SCAN+rVV10 relaxed the lowest few at each charge in the main cell of 108 sites at Γ, and HSE06, which has no dispersion here, relaxed the lowest few of those, and each charge's shape at the next. r²SCAN+rVV10 also tried HSE06's lowest. rev-vdW-DF2 relaxed only r²SCAN+rVV10's lowest, or failing that HSE06's. Each of these three functionals has its own lattice, which is held. Forces were brought under 0.025 eV/Å. The charges from −2 to +2 were tried. The screened hybrid is a single point on HSE06's structure. It is r²SCAN with a share of exact exchange that follows the sheet's calculated screening, from 5% at short range to 100% at long range. Spin–orbit coupling is only in the values that name it, which are single points with any moment along the normal. Each listed charge's lowest state in the main cell was tested by our DFT code's search for lower electronic states. A charged cell is corrected to a lone defect by our own form of the dielectric-slab correction (after Komsa and others, Phys. Rev. X 4, 031044), with r²SCAN+rVV10's static polarisabilities and the far atoms' potentials.", "lab_check_and_known_error": "This kind missed its lab check for levels, sites and ionisation energies, and passed it for the type of doping. The levels were measured by tunnelling in Mo and W dichalcogenides on substrates, while these sheets are free, and are themselves uncertain by 0.1 to 0.35 eV. With spin–orbit shifts added, HSE06's one-electron levels missed 21 measured depths by 0.30 eV on average (14% of the gap, against a mark of 10%), mostly by being shallower, and ordered 87% of clearly different pairs rightly. Its charge transition levels missed 12 by 0.29 eV (15%), the screened hybrid's by 0.27 (14%), and both ordered only 55% rightly. HSE06 had the measured type of doping in 24 of 26 cases, and the site, shape or spin in 10 of 14, some of them measured on thicker crystals, and two hosts' ionisation energies missed by 3% on average. Before doubtful measurements were set aside those were 25 of 29, 10 of 15 and, for three hosts, 6%. No formation energy was checked against a measurement. In r²SCAN+rVV10, and mostly in Mo and W dichalcogenides, a cell about twice as large moved formation energies and levels by 0.02 eV on average (under 1% of the mean energy or gap), though a shallow carrier's can move by 0.2. In that functional VASP repeated 49 formation energies to 0.02 eV on average (0.7% of their mean size), and 99 levels to under 0.01 eV (0.3% of the gap). In 59 cases from across this kind, a search with three times the starts found an HSE06 state that was over 0.1 eV lower (4% of a typical gap) at 10 of 195 charges, by up to 0.85 eV, though at none in a Mo or W dichalcogenide.", "definitions": "A defect counts as named while its guests stay near their sites and no other atom leaves its own by most of a bond. Other defects of the same atoms, such as swaps, weren't searched in full. Charge transition levels are thermodynamic, between the lowest shapes and spins found at each charge, and include the weakly screened energy of charging a sheet in vacuum. Of the band gaps, only the screened hybrid's and G₀W₀'s have that energy too, so a level just beyond another method's edge (a negative depth) can be inside a free sheet's gap. The screened hybrid's depths can be a few tenths of an eV too large, as its gap is mostly wider than G₀W₀'s and lacks spin–orbit coupling. A substrate or a dielectric would narrow the gap, and make donors and acceptors shallower. A carrier spreads over the cell if its mean weight on the outer half of the atoms is over 60% of that on all. A charge that is only such a carrier isn't counted, and a method that doesn't hold a charge has no value for its levels. A defect that is positive at mid-gap acts as a donor, and one that is negative as an acceptor, while a neutral one may still be a deep trap. There two charges are given where a level lies within 0.1 eV, and a neutral defect's spread carrier counts as given up. The screening length is 2π times the in-plane polarisability. One-electron levels are Kohn–Sham eigenvalues above that method's valence band, aligned by the far atoms with no charge correction. They're among the ten bands on either side of the last filled one, less those that spread over the cell. Without spin or spin–orbit coupling each holds two electrons. HSE06's solid reservoirs have r²SCAN+rVV10's cells, which are scaled to its own minimum unless they hold layers, chains or molecules. In a limit that is rich in one of the host's elements, the monolayer sets the other's, and no further compound is considered. A method in which the monolayer is unstable against its elements has no such limits. Heights count from the bent sheet, and nearest atoms are in Å from the defect's middle, with z along the normal. Moments are Hirshfeld's. A small v is a vacancy.", "notes": ["This semiconducting 2H form of WTe₂ is metastable. In r²SCAN+rVV10 the 1T′ monolayer is 0.12 eV lower for each formula unit.", "In HSE06 and r²SCAN+rVV10 neutral Hf_ad is metastable, since the same atoms are lower as another defect, which is described at the end. No barrier between them was calculated, and no other neutral value is of that form.", "Hf_ad(0) is counted, in r²SCAN+rVV10 and the runs that start from it, with a net spin of 4 μB.", "Hf_ad(0) has another spin within 0.05 eV in HSE06, so its spin is undecided.", "Hf_ad(0) has opposed moments in HSE06, which favours them, so it may be a broken-symmetry stand-in for the true spin state. Its largest moment is 2.1 μB there, and 2.1 in r²SCAN+rVV10.", "Hf_ad(-1) is counted, in r²SCAN+rVV10 and the runs that start from it, with a net spin of 3 μB and another shape. There: One Hf lies 1.78 Å beyond the sheet's outer plane of atoms, in line with a site of W along the normal, with 3 Te at 2.82 Å and 1 W at 3.55 Å. Of the host's atoms, these have drawn together: W–W from 3.54 to 2.89 Å and W–W from 3.54 to 3.08 Å (×2).", "Hf_ad(-1) has another spin within 0.05 eV in HSE06, so its spin is undecided.", "In HSE06 the level to the charge +2 lies well inside the valence band, and isn't listed.", "In HSE06 the level to the charge -2 lies well inside the conduction band, and isn't listed.", "In the screened hybrid the charge -1 is stable over less than 0.15 eV, which is within the method's error."], "host_values": {"lattice_constants_Å": {"HSE06": [3.52], "r²SCAN+rVV10": [3.538], "rev-vdW-DF2": [3.541]}, "bonds_in_HSE06_Å": {"W–Te": [2.71]}, "band_gap_eV": {"HSE06": 1.53, "screened hybrid": 1.9, "r²SCAN+rVV10": 1.18, "rev-vdW-DF2": 1.1, "r²SCAN+rVV10 with spin–orbit coupling": 0.86, "G₀W₀ from r²SCAN, on HSE06's structure": 1.71}, "valence_band_from_the_vacuum_eV": {"HSE06": -5.0, "screened hybrid": -5.2, "r²SCAN+rVV10": -4.88, "rev-vdW-DF2": -4.9, "r²SCAN+rVV10 with spin–orbit coupling": -4.59}, "static_screening_length_in_r²SCAN+rVV10_Å": 61.4, "carriers_trapped_by_the_perfect_sheet": {"about": "In the same cells and methods, the sheet with no defect was searched for a pair of holes or of electrons that traps itself, from joined atoms and broken bonds, and in HSE06 for a single carrier, from a few distortions. A positive depth means that they are lower trapped than in the band, and a negative one that the state is metastable. No barrier to trapping was calculated, and none of this was checked against a measurement.", "states": [{"carriers": "an electron", "structure_in_HSE06": "No bond is made or broken. The largest moment is 0.49 μB, on W.", "transition": "(0/-1)", "below_the_conduction_band_eV": {"HSE06": -0.28, "screened hybrid": -0.08}}]}, "formation_energy_eV_per_formula_unit": {"HSE06": -0.39, "r²SCAN+rVV10": 0.01, "rev-vdW-DF2": 0.06}}, "formation_energy_when_neutral_eV": {"caution": "Some of these results are doubtful; see the notes after them.", "from hcp Hf": {"HSE06": 4.94, "r²SCAN+rVV10": 4.92, "rev-vdW-DF2": 4.92}, "notes_on_the_results": {"caution": ["At the charge 0, r²SCAN+rVV10 has another shape or spin than HSE06, and rev-vdW-DF2 starts from that. At the charge 0 the same atoms were 2.7 eV lower as another defect, in HSE06, which isn't counted."]}}, "energy_released_as_the_free_neutral_atom_joins_the_sheet_eV": {"HSE06": 1.17, "r²SCAN+rVV10": 1.77, "rev-vdW-DF2": 1.56}, "charge_with_the_Fermi_level_at_mid_gap": {"HSE06": "+1", "screened hybrid": "+1", "r²SCAN+rVV10": "+1", "rev-vdW-DF2": "+1"}, "charges_stable_within_the_gap": {"HSE06": [1, 0], "screened hybrid": [1, 0, -1]}, "charge_transition_levels": [{"transition": "(+1/0)", "caution": "Some of these results are doubtful; see the notes after them.", "from_the_vacuum_eV": {"HSE06": -4.04, "screened hybrid": -4.03, "r²SCAN+rVV10": -4.1, "rev-vdW-DF2": -4.24, "r²SCAN+rVV10 with spin–orbit coupling": -4.1}, "above_the_valence_band_eV": {"HSE06": 0.96, "screened hybrid": 1.17, "r²SCAN+rVV10": 0.78, "rev-vdW-DF2": 0.65, "r²SCAN+rVV10 with spin–orbit coupling": 0.49}, "below_the_conduction_band_eV": {"HSE06": 0.57, "screened hybrid": 0.73, "r²SCAN+rVV10": 0.4, "rev-vdW-DF2": 0.44, "r²SCAN+rVV10 with spin–orbit coupling": 0.37}, "notes_on_the_results": {"caution": ["At the charge 0, r²SCAN+rVV10 has another shape or spin than HSE06, and rev-vdW-DF2 starts from that. At the charge 0 the same atoms were 2.7 eV lower as another defect, in HSE06, which isn't counted."]}}, {"transition": "(0/-1)", "caution": "Some of these results are doubtful; see the notes after them.", "from_the_vacuum_eV": {"HSE06": -3.38, "screened hybrid": -3.4, "r²SCAN+rVV10": -3.52, "rev-vdW-DF2": -3.6, "r²SCAN+rVV10 with spin–orbit coupling": -3.55}, "above_the_valence_band_eV": {"HSE06": 1.61, "screened hybrid": 1.8, "r²SCAN+rVV10": 1.36, "rev-vdW-DF2": 1.29, "r²SCAN+rVV10 with spin–orbit coupling": 1.04}, "below_the_conduction_band_eV": {"HSE06": -0.09, "screened hybrid": 0.1, "r²SCAN+rVV10": -0.18, "rev-vdW-DF2": -0.2, "r²SCAN+rVV10 with spin–orbit coupling": -0.18}, "notes_on_the_results": {"caution": ["In HSE06 and the screened hybrid the perfect sheet's own level for trapped electrons is deeper than this one or within 0.2 eV of it, so in this step the defect holds them little better, if at all. At the charge 0, r²SCAN+rVV10 has another shape or spin than HSE06, and rev-vdW-DF2 starts from that. At the charge -1, r²SCAN+rVV10 has another shape or spin than HSE06, and rev-vdW-DF2 starts from that. At the charge 0 the same atoms were 2.7 eV lower as another defect, in HSE06, which isn't counted."]}}], "agreement_of_the_methods": "HSE06, r²SCAN+rVV10 and rev-vdW-DF2 agree on the sign of the formation energy from the elements, and span 0.02 eV, or 0% of the largest. HSE06, screened hybrid, r²SCAN+rVV10 and rev-vdW-DF2 agree on its charge at mid-gap. From the vacuum, the 4 functionals' (+1/0) levels span 0.21 eV, or 14% of HSE06's gap. From the vacuum, the 4 functionals' (0/-1) levels span 0.22 eV, or 14% of HSE06's gap.", "states": [{"charge": 1, "method": "HSE06", "net_spin_μB": 3, "structure": "One Hf lies 1.89 Å beyond the sheet's outer plane of atoms, in line with a site of W along the normal, with 3 Te at 2.84 Å and 1 W at 3.64 Å.", "largest_moments_μB": ["Hf 2.09", "Te 0.11", "Te 0.11", "Te 0.11", "W 0.07", "W 0.07", "W 0.07"], "Bader_charges_e": ["Hf +0.88"], "one_electron_levels_in_the_gap_eV": {"HSE06": ["0.17 (×2): up, filled, 51% on Hf, 28% on W, 21% on Te", "0.34: up, filled, 55% on Hf, 24% on Te, 21% on W", "1.43: down, empty, 67% on W, 22% on Te, 11% on Hf"], "r²SCAN+rVV10 with spin–orbit coupling": ["0.02: filled", "0.05: filled"]}, "charge_correction_eV": 0.75, "nearest_atoms": ["Hf 0.00 0.00 3.72", "Te 1.82 -1.05 1.81", "Te 0.00 2.11 1.82", "Te -1.83 -1.05 1.82", "W 0.00 0.00 0.08"], "next_states_found": [{"higher_by_eV": {"HSE06": 0.22}, "net_spin_μB": 1, "structure": "One Hf lies 1.94 Å beyond the sheet's outer plane of atoms, in line with a site of W along the normal, with 3 Te at 2.86 and 2.89 (×2) Å and 1 W at 3.68 Å."}]}, {"charge": 0, "method": "HSE06", "net_spin_μB": 2, "structure": "One Hf lies 1.84 Å beyond the sheet's outer plane of atoms, in line with a site of W along the normal, with 3 Te at 2.83 Å and 1 W at 3.61 Å.", "largest_moments_μB": ["Hf 2.08", "W -0.55", "W 0.13", "W 0.13", "Te 0.09", "Te 0.09", "Te 0.09"], "Bader_charges_e": ["Hf +0.82"], "one_electron_levels_in_the_gap_eV": {"HSE06": ["0.36 (×2): up, filled, 52% on Hf, 26% on W, 22% on Te", "0.43: up, filled, 59% on Hf, 22% on Te, 19% on W", "0.72: down, filled, 71% on W, 27% on Te"], "r²SCAN+rVV10 with spin–orbit coupling": ["0.03: filled", "0.10: filled", "0.17: filled", "0.60: filled"]}, "nearest_atoms": ["Hf 0.00 0.00 3.67", "Te 0.01 2.05 1.73", "Te 1.78 -1.02 1.72", "Te -1.95 -1.12 1.94", "W -0.25 -0.14 0.08"], "next_states_found": [{"higher_by_eV": {"HSE06": 0.0}, "net_spin_μB": 4, "structure": "One Hf lies 1.82 Å beyond the sheet's outer plane of atoms, in line with a site of W along the normal, with 3 Te at 2.81 (×2) and 2.85 Å and 1 W at 3.59 Å."}, {"higher_by_eV": {"HSE06": 0.05}, "net_spin_μB": 2, "structure": "One Hf lies 1.91 Å beyond the sheet's outer plane of atoms, in line with a site of W along the normal, with 3 Te at 2.85 Å and 1 W at 3.64 Å."}]}, {"charge": -1, "method": "HSE06", "net_spin_μB": 5, "structure": "One Hf lies 1.78 Å beyond the sheet's outer plane of atoms, in line with a site of W along the normal, with 3 Te at 2.81 (×2) and 2.84 Å and 1 W at 3.55 Å.", "largest_moments_μB": ["Hf 2.17", "W 0.71", "W 0.62", "W 0.46", "Te 0.13", "Te 0.13", "Te 0.12"], "Bader_charges_e": ["Hf +0.76"], "one_electron_levels_in_the_gap_eV": {"HSE06": ["0.35: up, filled, 53% on Hf, 25% on W, 22% on Te", "0.40: up, filled, 57% on Hf, 22% on W, 20% on Te", "0.46: up, filled, 55% on Hf, 24% on W, 21% on Te", "0.75: up, filled, 63% on W, 27% on Te, 9% on Hf", "0.89: up, filled, 68% on W, 23% on Te, 9% on Hf", "0.30: down, filled, 67% on W, 32% on Te"], "r²SCAN+rVV10 with spin–orbit coupling": ["0.10 (×2): filled", "0.26: filled", "0.41: filled", "0.49: filled"]}, "charge_correction_eV": 0.65, "nearest_atoms": ["Hf 0.00 0.00 3.61", "Te 1.76 -0.99 1.66", "Te -0.04 2.09 1.73", "Te -2.00 -1.09 1.92", "W -0.31 -0.09 0.07"], "next_states_found": [{"higher_by_eV": {"HSE06": 0.01}, "net_spin_μB": 3, "structure": "One Hf lies 1.79 Å beyond the sheet's outer plane of atoms, in line with a site of W along the normal, with 3 Te at 2.80 (×2) and 2.84 Å and 1 W at 3.56 Å. Its moments are opposed (a broken-symmetry state), so this isn't a true gap between multiplets."}, {"higher_by_eV": {"HSE06": 0.02}, "net_spin_μB": 3, "structure": "One Hf lies 1.81 Å beyond the sheet's outer plane of atoms, in line with a site of W along the normal, with 3 Te at 2.83 Å and 1 W at 3.58 Å. Of the host's atoms, these have drawn together: W–W from 3.52 to 2.92 Å, W–W from 3.52 to 3.10 Å and W–W from 3.52 to 3.12 Å. Its moments are opposed (a broken-symmetry state), so this isn't a true gap between multiplets."}]}], "lowest_neutral_shapes_of_the_search": [{"method": "r²SCAN+rVV10, roughly, in the small cell", "above_the_lowest_eV": 0.0, "net_spin_μB": 2, "structure": "One Hf lies 1.62 Å beyond the sheet's outer plane of atoms, in line with a site of W along the normal, with 3 Te at 2.79 (×2) and 2.82 Å and 1 W at 3.38 Å. Of the host's atoms, these have drawn together: W–W from 3.54 to 2.87 Å (×2), W–W from 3.54 to 2.88 Å, W–W from 3.54 to 2.93 Å (×2), W–W from 3.54 to 2.98 Å (×2) and W–W from 3.54 to 2.99 Å (×2)."}, {"method": "r²SCAN+rVV10, roughly, in the small cell", "above_the_lowest_eV": 0.21, "net_spin_μB": 4, "structure": "One Hf lies 1.80 Å beyond the sheet's outer plane of atoms, in line with a site of W along the normal, with 3 Te at 2.77 and 2.80 (×2) Å and 1 W at 3.56 Å."}, {"method": "r²SCAN+rVV10, roughly, in the small cell", "above_the_lowest_eV": 0.22, "net_spin_μB": 0, "structure": "One Hf lies 1.21 Å beyond the sheet's outer plane of atoms, in a hollow, with 4 Te at 2.64 (×2), 2.72 and 3.62 Å and 1 W at 2.90 Å. Of the host's atoms, these have drawn together: W–W from 3.54 to 2.83 Å (×2), W–W from 3.54 to 2.90 Å (×2), W–W from 3.54 to 2.95 Å, W–W from 3.54 to 3.00 Å (×2) and W–W from 3.54 to 3.01 Å, among others."}, {"method": "r²SCAN+rVV10, roughly, in the small cell", "above_the_lowest_eV": 0.64, "net_spin_μB": 4, "structure": "One Hf lies 2.20 Å beyond the sheet's outer plane of atoms, in a hollow, with 3 Te at 2.97 Å."}], "the_same_neutral_atoms_as_another_defect": {"lower_by_eV": {"HSE06": 2.72, "r²SCAN+rVV10": 2.72}, "method": "HSE06", "net_spin_μB": 2, "structure": "One Te lies 2.89 Å beyond the sheet's outer plane of atoms, in line with a site of Te along the normal, with 1 Hf at 2.66 Å. One Hf lies 0.23 Å outwards from a site of Te, with 7 Te at 2.66, 3.40 (×3) and 3.42 (×3) Å and 3 W at 2.85 Å."}, "run_times": ["r²SCAN+rVV10 single point in our DFT code (36 atoms): 15 s on 4 vCPUs (AMD EPYC).", "r²SCAN+rVV10 rough relaxations of the search, up to eight in turn, in our DFT code, 20 runs (37 atoms): 251 to 14,217 s each on 4 vCPUs (AMD EPYC 9755).", "relaxations with a learned potential, and not DFT (37 atoms): 9 s on one shared H100.", "r²SCAN+rVV10 single point in our DFT code, 7 runs (108 to 109 atoms): 45 to 344 s each on 16 vCPUs (AMD EPYC, AMD EPYC 9755, Intel Xeon Platinum 8375C).", "r²SCAN+rVV10 relaxation in our DFT code, 19 runs (109 atoms): 309 to 2,474 s each on 16 vCPUs (AMD EPYC 9755, Intel Xeon Platinum 8488C).", "HSE06 single point in our DFT code (108 atoms): 13 s on one H100.", "HSE06 relaxation in our DFT code, 19 runs (109 atoms): 20 to 70 s each on one H100.", "r²SCAN+rVV10 search for a lower electronic state in our DFT code, 8 runs (109 atoms): 508 to 756 s each on 16 vCPUs (AMD EPYC 9755, Intel Xeon Platinum 8488C).", "HSE06 search for a lower electronic state in our DFT code, 7 runs (109 atoms): 47 to 68 s each on one H100.", "screened hybrid single point in our DFT code (108 atoms): 33 s on one H200.", "screened hybrid single point with a search for a lower electronic state in our DFT code, 5 runs (109 atoms): 127 to 173 s each on one H100.", "rev-vdW-DF2 single point in our DFT code (108 atoms): 26 s on 16 vCPUs (AMD EPYC).", "rev-vdW-DF2 relaxation with a search for a lower electronic state in our DFT code, 5 runs (109 atoms): 489 to 779 s each on 16 vCPUs (AMD EPYC 9755, Intel Xeon Platinum 8375C).", "r²SCAN+rVV10 spin–orbit single point in our DFT code (108 atoms): 17 s on one H200.", "r²SCAN+rVV10 spin–orbit single point with a search for a lower electronic state in our DFT code, 5 runs (109 atoms): 46 to 140 s each on one H100."]}